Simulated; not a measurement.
{"formula": "YMnSe3", "space_group": "Pnma", "property": "surface energy and work function", "of": {"face": "(0 0 1)", "termination": "Se, with Y at 0.59 Å beneath it as cut"}, "method": {"name": "r²SCAN on a slab", "program": "dft", "known_error": "In our r²SCAN tests on four faces of Fe and Ni, work functions were 0.25 to 1.0 eV too low, and Fe's mean surface energy matched measurement; other magnets' are untested."}, "notes": ["The slab was started in the crystal's magnetic order, and no other was tried at the face.", "The surface stress is rough: in our test on one face of a metal, it went from 0.8 to 1.9 N/m with the mesh and the thickness.", "The moments are sizes, for each element's outermost atoms, however deep those lie. Each is within a sphere whose radius is about 0.4 of its atom's shortest bond, so a change in that bond at the face changes the value by that alone.", "The cut breaks 18.8 Y–Se (3.00 to 3.04 Å) bonds per nm², for the two new faces together.", "The slab is bare and stoichiometric. A learned potential (PET-OMat) chose its cut and starting positions, from which r²SCAN relaxed it. A reconstruction may have been missed, and no other thickness was tried.", "The remaining notes are on the crystal's structure and ground state.", "Without a U, r²SCAN can turn an insulating sulfide or selenide with moments into a metal, as r²SCAN did GaV₄S₈ in our tests, though most such metals had no gap in HSE06 either.", "r²SCAN can give a metal moments that are too large, or that the real one lacks, and can choose the wrong order."], "caution": "Some of these results are doubtful; see the notes after them.", "values": {"surface_energy_J_per_m2": 0.33, "work_function_eV": 5.47, "tensile_surface_stress_averaged_over_directions_N_per_m": 0.6, "outer_atoms_move_out_from_slab_middle_A": {"Se": 0.21}, "moment_within_spheres_of_topmost_atoms_μB": {"Mn": 4.35}, "their_moment_within_spheres_in_the_crystal_μB": {"Mn": 3.93}}, "structure": {"cell": {"a": 8.08, "b": 3.953, "c": 13.476}, "sites": [["Y", "4c", 0.0971, 0.25, 0.1709], ["Mn", "4c", 0.3415, 0.25, 0.949], ["Se", "4c", 0.1904, 0.25, 0.7857], ["Se", "4c", 0.3499, 0.25, 0.5092], ["Se", "4c", 0.4823, 0.25, 0.117]], "relaxed_in": "r²SCAN", "starting_structure": "a guess, made by putting other elements into a known structure and scaling its cell", "slab": {"atoms": 20, "thickness_A": 13.5, "surface_cell": {"a": 3.95, "b": 8.08, "gamma": 90.0}}}, "ground_state": {"method": "r²SCAN", "program": "dft", "energy_above_hull_meV_per_atom": 91, "magnetic_order": "ferromagnetic"}, "notes_on_the_results": {"notes": ["The atoms of so soft a crystal can stay where the learned potential left them, with forces under the limit, so the outer atoms' moves are unsure."]}, "run_times": {"this_property": ["The learned potential PET-OMat, first guess at the structure, which DFT may not use (20 atoms): 10 s on 4 vCPUs (AMD EPYC).", "The learned potential PET-OMat, screening and relaxations of candidate slabs, 3 runs (at most 96 atoms): from 37 s (1 face) to 6.8 min (12 faces) on 16 vCPUs (AMD EPYC), summing to 9.4 min.", "r²SCAN relaxation in a fixed cell, 3 runs (spin-polarised, cell with vacuum): from 73 s (40 atoms, 30 k-points, 6 steps) to 2.2 min (20 atoms, 50 k-points, 6 steps) on 16 vCPUs, summing to 4.7 min.", "r²SCAN single point, 6 runs (spin-polarised): from 42 s (20 atoms, 98 k-points, cell with vacuum) to 4.0 min (20 atoms, 490 k-points) on 16 vCPUs, summing to 13 min.", "Together these used 7.4 vCPU-hours.", "These runs were for 3 cuts of its faces together."]}}